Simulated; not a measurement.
{"formula": "Ti5Ga3Al", "space_group": "P6_3/mcm", "property": "a calculation that gave no result", "of": {"calculation": "a search for hops in a learned potential", "settings": {"ion": "Ti", "by": "vacancy"}}, "method": {"name": "a search for hops in a learned potential, for the crystal as relaxed in r²SCAN", "program": "UPET 0.3.1, and the DFT code"}, "notes": ["The remaining notes are on the crystal's structure and ground state.", "r²SCAN can give a metal moments that are too large, or that the real one lacks, and can choose the wrong order."], "caution": "The crystal's structure or ground state is in some doubt; see the notes after the results.", "structure": {"cell": {"a": 7.812, "c": 5.422}, "sites": [["Ti", "4d", "1/3", "2/3", 0], ["Ti", "6g", 0.2991, 0, 0.25], ["Ga", "6g", 0.6323, 0, 0.25], ["Al", "2b", 0, 0, 0]], "relaxed_in": "r²SCAN", "starting_structure": "a calculated one from the Alexandria database"}, "ground_state": {"method": "r²SCAN", "program": "dft", "energy_above_hull_meV_per_atom": 43, "magnetic_order": "antiferromagnetic", "kind_of_order_is_decided_in_this_method": false}, "notes_on_the_results": {"notes": ["No barrier is given for Ti by vacancies, since the lowest path that was found between Ti's own sites needs a hop of 3.06 Å, while Ga's lie 2.60 Å from them, so that a cycle of jumps through those, which isn't tried, may be lower. So DFT had no sound path to calculate. The search ran in the learned potential PET-OMat, in a supercell of 54 atoms that repeats every 9.5 Å, with the crystal's lattice held. The vacancy and its saddles were then relaxed again in a cell of 324 atoms (16.5 Å), whose energies are given. The vacancy is lowest at Ti2. It is 1.08 eV higher at Ti1. Energies are counted from the vacancy's lowest form. The vacancy's lowest hops are one from Ti2 to Ti1, of 3.06 Å, with its saddle at 1.99 eV; one from Ti2 to Ti2, of 3.58 Å in the bc plane, at 2.26 eV; one from Ti1 to Ti1, of 2.71 Å along c, at 2.56 eV. Of 5 candidate hops, 3 were followed to a saddle. The search dropped 1 of the 5 beforehand, for lying over about 5 eV halfway or for sliding to another resting place. As the potential relaxes them, without DFT, the hops that it followed to a saddle cross the crystal in all three directions at 1.99 eV, which fails a check and may be far off. That figure doesn't count as a value. Every barrier, place, length and energy here, but the perfect crystal's, comes from structures that the learned potential relaxed and DFT didn't. Within one search, any second potential only recalculates the energies, with no atom moved, and its figures aren't given here.", "The remaining notes are on the crystal's structure and ground state.", "The magnetic order is undecided, since the lowest states are too close to rank with confidence."]}, "run_times": {"this_calculation": ["The learned potential PET-OMat, relaxations and nudged elastic bands for a vacancy's hops, then single points of the smaller cell in MACE-MPA-0 (53 atoms, at least 3 paths, minima and saddles relaxed again with 323 atoms): 4.5 min on 16 vCPUs (AMD EPYC)."]}}